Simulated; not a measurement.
{"title": "C in place of N, by its depth in H-covered GaN(0001)-2×2 with N adatoms", "sort": "surface segregation", "process": "epitaxy on GaN from the vapour, or its doping, pretreatment or contamination", "equation": "C (deep) + N (shallow) → C (shallow) + N (deep)", "surface": "H-covered GaN(0001)-2×2 with N adatoms: the face that ends in Ga, with one adatom over a hollow and one rest atom in each 2×2 unit. Each dangling bond bears H.", "series": [{"series": "surface segregation, as the face changes (dopant: C; its sublattice: anion sites; crystal: GaN; cover: H)", "what_changes": "the face", "here": "(0001)-2×2 with N adatoms"}, {"series": "surface segregation, as the dopant changes (its sublattice: anion sites; crystal: GaN; face: (0001)-2×2 with N adatoms; cover: H)", "what_changes": "the dopant", "here": "C"}], "method": {"slab": "The slab has 10 atomic layers, and was built at the bulk's r²SCAN+rVV10 lattice constants. Its lowest two layers are held, as is the underside's ending of H on three dangling bonds in four and BF₃ on the fourth. The top's reconstruction and cover were chosen, and weren't tested against others. The dopant was relaxed from the lattice's sites. No other form, such as an interstitial, was searched for. For this record DFT relaxed all but the 45 held atoms of the slab's 150 (Ga₆₀B₃CH₁₅N₆₂F₉), in a periodic cell of 11.01 by 11.01 Å at 120° (1.05 nm²) that is 27.5 Å high.", "dft": "Plane-wave PAW DFT in our DFT code, with a cutoff of 570 eV (around which the plane waves fade out), a 2×2 mesh of k-points shifted from Γ by 0.5 and 0.5 of a step, Gaussian smearing of 0.02 eV and a dipole correction. Structures were converged on r²SCAN+rVV10's own forces, to 0.03 eV/Å unless a doubt says otherwise, by our optimiser, in which a learned potential only chooses the next point. Each energy is then a single point with a search for lower electronic states, magnetic ones included. The values in HSE06-D3(BJ), rev-vdW-DF2, RPBE and ωB97M-V are such single points on r²SCAN+rVV10's structures, and not those methods' own minima or saddles. RPBE has no dispersion term, so can put a state that dispersion binds, as it does a large adsorbed molecule, far too high.", "search": "Each slab was relaxed by DFT from the built lattice, with no search for rebuilt forms, so a lower form may exist.", "warnings": "The optimiser's points go through the program's interface for dynamics, which can warn of a trajectory's energy whenever the search jumps to an unrelated structure. A real change of electronic state at a given structure shows against its single point, and is then listed as a doubt."}, "known_errors": ["This sort of step missed our check against measurements. Against 6 measured segregation enthalpies on Si(001) and Ge(001), r²SCAN+rVV10 was off by 0.29 eV on average (53% of their mean size), and too low in 4. On the same structures the error was 0.30 eV (53%) in HSE06-D3(BJ), 0.26 eV (47%) in rev-vdW-DF2, 0.28 eV (51%) in RPBE. Of 9 differences over 0.3 eV between those cases, r²SCAN+rVV10 had the right sign in 8, and was off by 0.39 eV (72%) on average. The references are all one laboratory's, from growth that may not have reached equilibrium, and no compound was checked.", "On our structures, mostly of non-metals, VASP's single points repeated 133 of r²SCAN+rVV10's barriers to 0.008 eV on average (1% of their mean size), and 159 reaction energies to 0.012 eV (1%). A finer k-mesh moved such values by under 0.01 eV on average (under 1%), and by 0.17 eV at most.", "Segregation energies can depend more on the k-mesh than that average, where the dopant gives a carrier. A dopant can also give its carrier to the surface's own states, and its energy then needn't have levelled off by the deep reference's layer.", "Energies are electronic ones, extrapolated to no smearing, with no zero-point, thermal or entropy terms and no spin–orbit coupling. They hold for this slab and coverage, and the slab's size wasn't varied for this case."], "doubts": ["This thin slab has an unscreened field from the crystal's polarisation, which a thick film lacks. It shifts a charged dopant's energy with depth, so these values aren't a thick film's.", "Some of these results are doubtful; see the notes after them."], "values": [{"quantity": "segregation energy to an adatom's place", "definition": "The neutral slab's energy with the C atom there, less that with it in the sixth atomic layer, so it's negative where the shallower site is favoured. There is one C atom to 105 Å² of the face, so neither state is the dilute bulk's. Where a layer has several such sites, the lowest counts. In a covered site the C atom starts bonded to that site's H.", "eV": {"r²SCAN+rVV10": -0.87, "HSE06-D3(BJ)": -1.04, "rev-vdW-DF2": -0.61, "RPBE": -0.65}, "agreement": "The slab's 3 methods with dispersion agree on the sign, and span 0.43 eV, or 49% of r²SCAN+rVV10's value. RPBE, without dispersion, has the same sign as r²SCAN+rVV10."}, {"quantity": "segregation energy to the second atomic layer", "definition": "As for the value before, at this site.", "eV": {"r²SCAN+rVV10": -0.91, "HSE06-D3(BJ)": -0.84, "rev-vdW-DF2": -0.88, "RPBE": -0.85}, "agreement": "The slab's 3 methods with dispersion agree on the sign, and span 0.07 eV, or 8% of r²SCAN+rVV10's value. RPBE, without dispersion, has the same sign as r²SCAN+rVV10."}, {"quantity": "segregation energy to the fourth atomic layer", "definition": "As for the value before, at this site.", "eV": {"r²SCAN+rVV10": -0.08, "HSE06-D3(BJ)": -0.06, "rev-vdW-DF2": -0.11, "RPBE": -0.13}, "agreement": "The slab's 3 methods with dispersion agree on the sign, and span 0.05 eV. RPBE, without dispersion, has the same sign as r²SCAN+rVV10."}], "states": {"about": "All of these are r²SCAN+rVV10's, unless a key names another method. An atom's number is its place in the cell, and a bonded neighbour is any atom within about 1.3 times the sum of the covalent radii, which at a saddle can be a mere contact. Atoms' moments are Hirshfeld's. A slab's gap and edges are those of the whole thin slab at its k-points, surface states and underside included, so they aren't the material's own. Those points omit Γ, so they can overstate even the slab's gap, and serve only to compare states. The dipole is the whole cell's, and is positive where its positive end is on top.", "each": [{"state": "C in an adatom's place", "formula": "Ga₆₀B₃CH₁₅N₆₂F₉", "forms_relaxed_by_dft": 1, "bonded_neighbours_Å": {"C143": "H149 1.09, Ga10 2.03, Ga7 2.03"}, "bader_charges_e": {"C143": -0.86}, "moments_muB": {"cell": 1.0, "C143": 0.69}, "gap_eV": {"r²SCAN+rVV10": 2.19, "HSE06-D3(BJ)": 2.86}, "band_edges_from_the_vacuum_eV": {"r²SCAN+rVV10": {"highest_filled": -5.46, "lowest_empty": -3.27}, "HSE06-D3(BJ)": {"highest_filled": -5.8, "lowest_empty": -2.93}}, "dipole_e_Å": 1.36, "positions_Å": "Ga7 1.06 4.84 19.16; Ga10 3.53 6.26 19.16; C143 2.48 5.23 20.55; H149 2.56 5.10 21.63"}, {"state": "C in the second atomic layer", "formula": "Ga₆₀B₃CH₁₅N₆₂F₉", "forms_relaxed_by_dft": 2, "bonded_neighbours_Å": {"C16": "Ga6 2.02, Ga1 2.05, Ga4 2.08, Ga28 2.14"}, "bader_charges_e": {"C16": -1.39}, "moments_muB": {"cell": 1.0, "C16": 0.24}, "gap_eV": {"r²SCAN+rVV10": 0.18, "HSE06-D3(BJ)": 0.68}, "band_edges_from_the_vacuum_eV": {"r²SCAN+rVV10": {"highest_filled": -5.49, "lowest_empty": -5.31}, "HSE06-D3(BJ)": {"highest_filled": -5.91, "lowest_empty": -5.22}}, "dipole_e_Å": 1.53, "positions_Å": "Ga1 3.61 -0.18 19.10; Ga4 6.62 1.57 19.10; Ga6 3.59 3.34 19.09; C16 4.57 1.60 18.73; Ga28 4.58 1.59 16.59"}, {"state": "C in the fourth atomic layer", "formula": "Ga₆₀B₃CH₁₅N₆₂F₉", "forms_relaxed_by_dft": 2, "bonded_neighbours_Å": {"C42": "Ga28 1.95, Ga54 1.96, Ga32 1.99, Ga29 2.00"}, "bader_charges_e": {"C42": -1.48}, "moments_muB": {"cell": 1.0, "C42": 0.35}, "gap_eV": {"r²SCAN+rVV10": 0.45, "HSE06-D3(BJ)": 1.06}, "band_edges_from_the_vacuum_eV": {"r²SCAN+rVV10": {"highest_filled": -5.46, "lowest_empty": -5.01}, "HSE06-D3(BJ)": {"highest_filled": -5.93, "lowest_empty": -4.87}}, "dipole_e_Å": 1.56, "positions_Å": "Ga28 4.60 1.57 16.53; Ga29 1.80 3.21 16.41; Ga32 4.58 4.81 16.42; C42 3.70 3.14 15.79; Ga54 3.68 3.16 13.83"}, {"state": "C in the sixth atomic layer", "formula": "Ga₆₀B₃CH₁₅N₆₂F₉", "forms_relaxed_by_dft": 2, "bonded_neighbours_Å": {"C65": "Ga54 1.95, Ga55 1.96, Ga77 1.96, Ga51 2.03"}, "bader_charges_e": {"C65": -1.49}, "moments_muB": {"cell": 1.0, "C65": 0.36}, "gap_eV": {"r²SCAN+rVV10": 0.41, "HSE06-D3(BJ)": 1.05}, "band_edges_from_the_vacuum_eV": {"r²SCAN+rVV10": {"highest_filled": -5.48, "lowest_empty": -5.07}, "HSE06-D3(BJ)": {"highest_filled": -5.97, "lowest_empty": -4.92}}, "dipole_e_Å": 1.56, "positions_Å": "Ga51 0.88 1.57 13.78; Ga54 3.70 3.17 13.86; Ga55 0.87 4.78 13.88; C65 1.87 3.24 13.19; Ga77 1.83 3.16 11.23"}]}, "notes_on_the_results": {"doubts": ["As DFT relaxed the state “C in an adatom's place”, Ga6–C143 parted.", "The slab is bonded otherwise in the state “C in an adatom's place” than in “C in the sixth atomic layer” (Ga6–C143 parted), so the energy between them includes that rebuilding."]}, "run_times": ["r²SCAN+rVV10 relaxation in our DFT code, with the learned potential PET-MAD choosing the steps, 7 runs (150 atoms): 622 to 2,327 s each on 16 vCPUs (AMD EPYC).", "r²SCAN+rVV10 single point in our DFT code, with a search for lower electronic states, 7 runs (150 atoms): 287 to 335 s each on 16 vCPUs (AMD EPYC, Intel Xeon).", "rev-vdW-DF2 single point in our DFT code, with a search for lower electronic states, 4 runs (150 atoms): 215 to 343 s each on 16 vCPUs (AMD EPYC).", "RPBE single point in our DFT code, with a search for lower electronic states, 4 runs (150 atoms): 204 to 246 s each on 16 vCPUs (AMD EPYC).", "HSE06-D3(BJ) single point in our DFT code, with a search for lower electronic states (150 atoms): 31 s on one H100.", "ωB97M-V single point in our DFT code, with a search for lower electronic states (150 atoms): 79 s on one H100.", "HSE06-D3(BJ) single point in our DFT code, with a search for lower electronic states, 3 runs (150 atoms): 35 to 101 s each on one H200."]}